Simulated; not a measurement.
{"formula": "CsYCdSe3", "space_group": "Cmcm", "property": "point defect", "of": {"defect": "In on Cd's site"}, "method": {"name": "HSE06 supercell at one k-point, with the atoms held where r²SCAN+rVV10 left them after a search in PBEsol, and corrected for its size", "program": "VASP 6.6.1, with our DFT code for the band gap and the permittivities, and pydefect 0.10.1 for the correction"}, "notes": ["Charges from +1 to −1 were calculated, in a supercell of 48 atoms whose images lie 10.2 Å apart. There, at one mean-value k-point, away from Γ, VASP relaxed twelve defect structures with PBEsol, and then, with r²SCAN+rVV10, the best at each charge that the defect held. A relaxation stops, often at its first step in the second functional, once it is predicted to gain under 4 meV more in the first or 8 meV in the second, and that gain is counted. One that runs out of steps may have up to 50 meV left. The size correction (after Kumagai and Oba) uses a static permittivity of 7.0 to 13.3 by axis.", "Only the nearest neighbours are listed, so longer bonds may be left out.", "The remaining notes are on the crystal's structure and ground state.", "The gap in r²SCAN+rVV10 is typically 20 to 30% too narrow, by our tests."], "caution": "Some of these results are doubtful; see the notes after them.", "structure": {"cell": {"a": 4.247, "b": 15.82, "c": 11.094}, "sites": [["Cs", "4c", 0, 0.2571, 0.25], ["Y", "4a", 0, 0, 0], ["Cd", "4c", 0, 0.5431, 0.25], ["Se", "4c", 0, 0.9407, 0.25], ["Se", "8f", 0, 0.379, 0.5444]], "relaxed_in": "r²SCAN+rVV10", "starting_structure": "a measured one from the Crystallography Open Database"}, "values": {"host_band_gap_eV": 3.14, "stable_charges": null, "transition_levels": [{"charges": "+1/-1", "above_valence_band_eV": null, "below_conduction_band_eV": null}]}, "ground_state": {"method": "r²SCAN+rVV10", "program": "our DFT code", "energy_above_hull_meV_per_atom": 0, "magnetic_order": "none"}, "notes_on_the_results": {"notes": ["VASP then ran HSE06 on four of the defect's structures and on the perfect cell, with the atoms held. Those are the states that were stable in r²SCAN or might become so, and the hybrid hasn't tested any other charge. The valence-band top is the perfect cell's highest level, moved by r²SCAN's step from its k-point to the true top, and the gap of 3.1 eV is HSE06's by our DFT code.", "As the Fermi level rises through the gap, the defect's charge seems to go from +1 to −1. (+1/−1) isn't settled: at a charge of 0, the study in r²SCAN, with self-interaction taken out, traps its electron, and the hybrid binds it less than that study does, and by under 0.6 eV if at all, on a structure from that study. Whatever that state's energy, the charges +1 and −1 cross 2.52 eV above the valence-band top and 0.62 eV below the conduction-band bottom, so the donor level is at least that deep. The charge of −1 may not be stable at all, since the state at a charge of 0 may lie lower.", "Counting from the valence-band top, the study from r²SCAN+rVV10's energies, in the same gap, has (+1/0) at 2.23 eV; (0/−1) unsettled at 2.61 eV. That study's energy at a charge of 0 isn't plain r²SCAN's, whose self-interaction tends to spread a carrier. The trapped electron's energy is taken from its orbital, as calculated in the same structure without that carrier. Not all of that study's levels are settled.", "At a charge of +1, it has 4 Se at 2.53 to 2.60 Å, where Cd had 4 Se at 2.59 to 2.67 Å. At a charge of −1, it has 4 Se at 2.86 to 2.97 Å, where Cd had 4 Se at 2.59 to 2.67 Å, and lies 0.9 Å off the site.", "With self-interaction taken out, the study in r²SCAN traps an electron 0.91 eV from the conduction-band bottom, at a charge of 0. Methods can differ by half an eV or more on such a carrier, even on one structure.", "These further numbers aren't settled. A state at a charge of 0 isn't counted, since a carrier is bound less than in r²SCAN with its self-interaction taken out. If it is counted, then by HSE06's own states, at +1, 0 and −1, the metastable (+1/0) lies 0.48 eV below the conduction-band bottom.", "HSE06 often makes so wide a gap too narrow, by a few tenths of an eV or, in the widest, by over 2 eV, so levels may lie further from one edge or both than is given, and one just inside the true gap may be missed."], "on_the_method": {"known_error": "Twenty donors' levels were 0.13 eV from measured ones on average, but the eight deeper than 0.1 eV were 0.3 off and the worst 1.2."}}, "run_times": {"this_property": ["Our DFT code, r²SCAN single point, 2 runs (12 atoms): 15 s (24 k-points) and 19 s (120 k-points) on 4 vCPUs (AMD EPYC).", "Our DFT code, r²SCAN single point with band energies (12 atoms, 24 k-points, bands at 49 k-points): 9 s on 16 vCPUs (Intel Xeon).", "Our DFT code, r²SCAN single point with band energies (12 atoms, 24 k-points, bands at 8 k-points): 12 s on 4 vCPUs (AMD EPYC).", "Our DFT code, HSE06 single point with band energies (12 atoms, 24 k-points, bands at 1 k-point): 77 s on 16 vCPUs (AMD EPYC).", "Our DFT code, r²SCAN single point with band energies (12 atoms, 81 k-points, bands at 4 k-points): 21 s on 4 vCPUs (Intel Xeon).", "Our DFT code, r²SCAN DFPT Γ-point phonons, permittivity and Born charges with their ground state (12 atoms, 40 k-points, further k-points of its own for the field's response): 59 s on 16 vCPUs (AMD EPYC).", "pydefect, finite-size charge corrections, 18 runs: 1 to 3 s each on 4 vCPUs, summing to 37 s.", "Its runs, timed or not, include those on the perfect crystal, and the semilocal search for the defect's structures."]}}